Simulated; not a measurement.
{"formula": "Sc3TaMn8", "space_group": "P1", "property": "magnetic ground state among collinear orders", "method": {"name": "r²SCAN", "program": "dft", "known_error": "On metals of V to Ni other than oxides and halides in our tests, it told rightly whether a magnet has a net moment or is an antiferromagnet in 82 of 96, made strong magnets' net moments 14% too large on average, and gave moments to 13 of 22 that have no magnetic order. Its competing phases and elements may have used any of our builds. Put on one zero, their energies agreed within 0.13 meV per atom in nine of ten, but about one magnetic run in fifty ended in another state."}, "notes": ["The moments are spins alone, and a site's is that within a sphere whose radius is about 0.4 of its atom's shortest bond.", "A label such as Sc2 counts that element's sites, in the structure's order.", "The values with spin–orbit coupling rest on a further run, with no atom moved and the spins started along c. All the others leave it out.", "Moments that are too large can reverse the polarisation's sign, as they do in iron.", "In our tests r²SCAN made most magnetic metals' net moments too large, a few by over half. A weak moment can be several times too large, and even a large one may not be real.", "r²SCAN's large moments on Mn made several metals' volumes over 5% too large in our tests."], "caution": "Some of these results are doubtful; see the notes after them.", "values": {"magnetic_order": "ferrimagnetic", "kind_of_order_is_decided_in_this_method": true, "net_moment_μB_per_formula_unit": 0.18, "magnetisation_T": 0.011, "site_moments_μB": {"Sc2": -0.05, "Sc3": -0.03, "Mn4": 3.05, "Mn8": 3.33, "Mn7": 3.19, "Mn2": -3.02, "Mn3": -3.09, "Mn1": -3.09, "Mn6": 3.22, "Mn5": -3.19}, "spin_polarisation_at_fermi_level_percent": -5, "with_spin_orbit": {"sizes_of_spin_moments_μB": {"Mn": {"from": 3.02, "to": 3.33}}, "net_spin_moment_μB_per_formula_unit": 0.18}, "without_it_on_the_same_k_points": {"sizes_of_spin_moments_μB": {"Mn": {"from": 3.02, "to": 3.33}}, "net_spin_moment_μB_per_formula_unit": 0.17}, "list_of_orders": [{"order": "the ground state's order (spins opposed in 2/3 of the Mn–Mn pairs at 2.54 Å, 2/3 at 2.61 Å, 1/3 at 4.35 Å and 2/3 at 4.41 Å)", "energy_meV_per_magnetic_atom": -186}, {"order": "spins opposed in 2/3 of the Mn–Mn pairs at 2.54 Å, 2/3 at 2.61 Å, 2/3 at 4.35 Å and 2/3 at 4.41 Å", "energy_meV_per_magnetic_atom": -180}, {"order": "spins opposed in 2/3 of the Mn–Mn pairs at 2.54 Å, 2/3 at 2.61 Å, 1/3 at 4.35 Å and 1/3 at 4.41 Å", "energy_meV_per_magnetic_atom": -174}, {"order": "Mn opposed to Ta (spins opposed in none of the Mn–Mn pairs at 2.54 Å, none at 2.61 Å, all of the Mn–Ta pairs at 2.97 Å, none of the Mn–Mn pairs at 4.35 Å and none at 4.41 Å) (1.4 μB on Ta)", "energy_meV_per_magnetic_atom": 0}]}, "structure": {"cell": {"a": 5.089, "b": 5.131, "c": 8.854, "alpha": 74.25, "beta": 73.53, "gamma": 60.49}, "sites": [["Sc", "1a", 0, 0, 0], ["Sc", "1a", 0.1519, 0.131, 0.6207], ["Sc", "1a", 0.5292, 0.5049, 0.4909], ["Ta", "1a", 0.6209, 0.6263, 0.1244], ["Mn", "1a", 0.069, 0.5663, 0.8168], ["Mn", "1a", 0.076, 0.0671, 0.3025], ["Mn", "1a", 0.0803, 0.5663, 0.303], ["Mn", "1a", 0.3126, 0.3143, 0.0597], ["Mn", "1a", 0.5744, 0.0634, 0.8152], ["Mn", "1a", 0.5736, 0.5672, 0.8157], ["Mn", "1a", 0.5809, 0.0631, 0.303], ["Mn", "1a", 0.8469, 0.8159, 0.5597]], "relaxed_in": "r²SCAN", "starting_structure": "a calculated one from the Alexandria database"}, "ground_state": {"method": "r²SCAN", "program": "dft", "energy_above_hull_meV_per_atom": 55}, "notes_on_the_results": {"notes": ["By their coarse meshes of k-points, the list's energies can be several meV off.", "The polarisation is averaged over about 0.1 eV, and is negative since it favours the minority spin.", "The crystal's relaxation began in space group R3m with 12 atoms in the primitive cell, and didn't keep that symmetry.", "Spins are opposed in all of the Mn2–Mn4 pairs at 2.50 Å and in all of the Mn1–Mn4 pairs at 2.50 Å.", "This is the lowest state found from 70 collinear starts. The list's distances and energies, per Mn, are from rougher runs with fewer k-points, on one structure close to the final one. With the two compared states relaxed and with the full k-points, this state lies 260 meV per Mn below the state whose large Mn spins are parallel. The list leaves out further states, from −132 up.", "In the relaxed state with parallel spins, an ion's moment is under half of its size here, so that difference isn't a coupling of the spins."]}}